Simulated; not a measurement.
{"material": "P-3m1 PtSe₂(0001) on I4₁/amd Sn(100)", "family": "joints between two conductors", "design": {"substrate": "Sn", "film": "PtSe2", "fit": 1}, "method": "One abrupt interface between two stoichiometric slabs in vacuum, at 0 K, with the film strained to the substrate. Indices are on the axes of each space group's standard setting. Each crystal was relaxed beforehand in r²SCAN+rVV10 in VASP. The learned potential PET-MAD ranked its faces and endings, and with D3 chose the arrangement, and but for magnetic metals and some other magnets set the film's thinning and inner displacements and each slab's far face, which DFT holds as they are. r²SCAN+rVV10 in our DFT code (PAW, 480 eV, dipole correction) relaxed up to 6 Å on each side of the interface, and the same atoms of each slab alone, for up to three pairs of endings. The values are those of the pair with the highest work of separation less the cost of its two cuts, which is the potential's less what the bare slabs gain in DFT.", "check_against_measurements": {"summary": "The works were compared with published values for 30 pairs. The 6 pairs of solid elements, whose values rest on estimated surface energies, were 0.27 J/m² off (root mean square), but the 24 of a metal on a carbide, nitride or boride, mostly measured as liquid drops and then raised by 28% (the median by which the solid metals' calculated surface energies exceed their liquids' measured surface tensions), were 1.3 J/m² too high on average, and their differences hardly beat predicting none (1.15 against 1.26 J/m²). The work functions of 41 faces, nearly all of elements, were 0.31 eV off, and 0.11 eV too low on average. Works between other compounds, and the distance, are unchecked. About a fifth of the library was added after this comparison: most of its magnets, ordered alloys and semimetals, every crystal of over 24 atoms, and those with Pr, Nd or a noble gas.", "properties": {"work of separation": {"bar": "missed, with an error in a change of 1.18 J/m², against a bar of 0.45 and 1.44 for predicting no change", "least_change_taken_as_resolved": "1.45 J/m²"}, "contact potential": {"bar": "missed, with an error in a change of 0.41 eV, against a bar of 0.30 and 0.82 for predicting no change", "least_change_taken_as_resolved": "0.45 eV"}}}, "warnings": ["Nothing tests how far the two crystals would react in time, or whether this interface could be grown. Other faces, endings or oxygen contents can give very different values."], "caution": "Some of these results are doubtful; see the notes after them.", "substrate": {"formula": "Sn", "space_group": "I4_1/amd", "lattice_lengths_A": [5.836, 5.836, 3.185], "face": "(100)", "cells_in_the_ending": 1, "outer_planes_before_relaxing": "Sn₂, Sn₂ at 2.9 Å", "bare_work_function_eV": 4.07}, "film": {"formula": "PtSe2", "space_group": "P-3m1", "lattice_lengths_A": [3.73, 3.73, 5.346], "face": "(0001)", "cells_in_the_ending": 1, "outer_planes_before_relaxing": "Se, Pt at 1.3 Å, Se at 2.6 Å", "on_the_relaxed_bare_face": "each element's outermost atom lies at a depth of 0.0 Å for Se and 1.3 Å for Pt", "note": "The lattice lengths are the unstrained crystal's, and the bare levels the strained film's.", "bare_work_function_eV": 4.96}, "fit": "3 cells of PtSe₂(0001) on 2 of Sn(100), with [01-10] along [001], in 37.2 Å² and 43 atoms; the film is strained by +4.3% and −1.4% in the plane and −1.8% along its normal", "values": {"work_of_separation_J_per_m2": 0.57, "shortest_distance_across_A": 2.9, "contact_potential_eV": 0.9}, "standard_errors": {"contact_potential_eV": 0.08}, "definitions": {"work_of_separation_J_per_m2": "The energy to part the interface into two relaxed slabs, with the film still strained.", "shortest_distance_across_A": "The shortest distance between an atom of the substrate and one of the film.", "contact_potential_eV": "The film's work function less the substrate's, on the bare faces that join.", "standard_errors": "Rough allowances for tied endings, a field in a slab, charge in r²SCAN's bands or a semimetal's gap on the k-mesh. They aren't statistical, and leave out the method's own error."}, "search": ["the learned potential PET-MAD, with D3's dispersion, relaxed 32 placings, and has a work of separation of 0.57 J/m² for this one", "Sn ends, before relaxing and in one cell of its face, in Sn₂, Sn₂ at 2.9 Å", "PtSe₂ ends, before relaxing and in one cell of its face, in Se, Pt at 1.3 Å, Se at 2.6 Å"], "other_endings": [], "bonding": "shortest distance across 2.90 Å (Se–Sn, the film's atom first); contacts within 1.17 times their covalent radii and 0.7 Å of both atoms' shortest: Se–Sn 2.7 per nm² at 2.90 Å", "structure": {"cell_A": [[-6.371, 0.0, 0.0], [-3.185, -5.836, 0.0], [0.0, 0.0, 38.4]], "symbols": "Sn Sn Sn Sn Sn Sn Sn Sn Sn Sn Sn Sn Sn Sn Sn Sn Se Pt Se Se Pt Se Se Pt Se Se Pt Se Se Pt Se Se Pt Se Se Pt Se Se Pt Se Se Pt Se", "substrate_atoms": 16, "positions_from_the_learned_potential_A": [[-3.62, -2.91, 7.07], [-6.81, -5.83, 7.1], [-2.24, -0.0, 9.82], [-4.95, -2.92, 9.8], [-3.81, -2.92, 12.73], [-3.4, -0.0, 12.76], [-5.17, -5.83, 15.6], [-5.27, -2.91, 15.52], [-6.81, -2.91, 7.07], [-3.62, -5.83, 7.1], [-5.42, -0.0, 9.82], [-1.76, -2.92, 9.8], [-7.0, -2.92, 12.73], [-0.25, -0.0, 12.68], [-8.4, -5.83, 15.37], [-2.08, -2.93, 15.52], [-4.27, -3.9, 31.33], [-6.42, -3.89, 30.06], [-5.4, -1.95, 28.8], [-4.44, -3.89, 26.13], [-6.59, -3.89, 24.86], [-5.55, -1.94, 23.58], [-4.62, -3.89, 21.0], [-6.77, -3.89, 19.72], [-5.74, -1.96, 18.43], [-1.08, -1.95, 31.33], [-3.24, -1.95, 30.06], [-2.21, -0.0, 28.8], [-1.25, -1.94, 26.13], [-3.4, -1.94, 24.86], [-5.55, -5.83, 23.58], [-1.43, -1.95, 21.0], [-3.58, -1.96, 19.72], [-2.55, -0.0, 18.45], [-4.27, -0.0, 31.33], [-0.05, -0.0, 30.06], [-2.21, -3.9, 28.8], [-7.62, -5.83, 26.13], [-3.4, -5.83, 24.86], [-2.37, -3.89, 23.58], [-4.62, -0.0, 20.99], [-0.4, -0.0, 19.72], [-2.55, -3.88, 18.43]], "relaxed_positions_A": [[-3.62, -2.91, 7.07], [-6.81, -5.83, 7.1], [-2.24, -0.0, 9.82], [-4.95, -2.92, 9.8], [-3.82, -2.91, 12.73], [-3.39, 0.0, 12.73], [-5.17, -5.84, 15.65], [-5.21, -2.89, 15.6], [-6.81, -2.91, 7.07], [-3.62, -5.83, 7.1], [-5.42, -0.0, 9.82], [-1.76, -2.92, 9.8], [-7.01, -2.92, 12.73], [-0.25, 0.0, 12.68], [-8.42, -5.84, 15.39], [-2.01, -2.95, 15.62], [-4.3, -3.91, 31.32], [-6.45, -3.91, 30.04], [-5.43, -1.96, 28.78], [-4.47, -3.9, 26.12], [-6.62, -3.9, 24.85], [-5.58, -1.95, 23.57], [-4.62, -3.89, 21.04], [-6.78, -3.89, 19.77], [-5.75, -1.98, 18.47], [-1.11, -1.96, 31.32], [-3.27, -1.96, 30.04], [-2.24, -0.02, 28.78], [-1.28, -1.95, 26.12], [-3.43, -1.95, 24.85], [-5.58, -5.84, 23.57], [-1.44, -1.95, 21.04], [-3.6, -1.95, 19.77], [-2.57, -0.0, 18.49], [-4.3, -0.02, 31.32], [-0.08, -0.01, 30.04], [-2.24, -3.91, 28.78], [-7.65, -5.84, 26.12], [-3.43, -5.84, 24.85], [-2.4, -3.9, 23.57], [-4.63, -0.0, 21.04], [-0.42, -0.0, 19.77], [-2.57, -3.87, 18.47]], "largest_force_eV_per_A": 0.036}, "notes_on_the_results": {"warnings": ["PtSe₂ has few states at its Fermi level, which its faces, strain or doping can therefore move, and it's calculated without spin–orbit coupling. On this k-mesh its slab shows a gap of 0.16 eV, within which that level is unsure, and the standard errors allow half of it.", "In the joined cell, through much of the slab of Sn, some distances between neighbours have changed by about 0.3 Å beyond any strain, so it may no longer have the structure that is named.", "The calculated cell of PtSe₂ differs in shape from its measured one by over 5%, so the fit and the strains may not be the real crystal's."]}, "run_times": ["structure search with the learned potential PET-MAD and D3 (43 atoms): 90 s on 16 vCPUs (AMD EPYC).", "r²SCAN+rVV10 relaxation of a slab in our DFT code, 3 runs (16 to 43 atoms): 29 to 124 s each on 16 vCPUs (AMD EPYC).", "r²SCAN+rVV10 single point of a slab in our DFT code, 3 runs (16 to 43 atoms): 30 to 151 s each on 16 vCPUs (AMD EPYC)."]}